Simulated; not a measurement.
{"formula": "MgGa2GeN4", "space_group": "I-42m", "property": "point defect", "of": {"defect": "Mg on Ga's site"}, "method": {"name": "r²SCAN supercell at one k-point, searched from several starting structures in PBEsol, relaxed in VASP, given its energies by single points in our DFT code, corrected for its size, and set against HSE06's band edges", "program": "VASP 6.6.1 for the supercells' structures, with our DFT code for their energies, our DFT code for the band edges and the permittivity, and pydefect 0.10.1 for the correction", "known_error": "This sort of defect wasn't checked systematically, but donors' levels deeper than 0.1 eV were 0.4 eV from measured ones on average, and anion vacancies' 0.6 eV, and localised holes were up to 0.8 eV too deep; formation energies were 0.5 eV off for Schottky and Frenkel pairs, nearly all in halides, and a like calculation of neutral oxygen vacancies was 0.8 eV off. All those tests but the oxygen vacancies' had VASP's energies for the supercells, and not our DFT code's. The cells weren't relaxed again in our DFT code, which would usually change the energies only slightly."}, "notes": ["Charges from +1 to −1 were calculated, in a supercell of 80 atoms whose images lie 9.9 Å apart. There, at one mean-value k-point, away from Γ, VASP relaxed ten defect structures with PBEsol, and then, with r²SCAN, the best at each charge that the defect held. A relaxation stops, often at its first step in the second functional, once it is predicted to gain under 4 meV more in the first or 8 meV in the second, and that gain is counted. One that runs out of steps may have up to 50 meV left. The size correction (after Kumagai and Oba) uses a static permittivity of 9.1 to 9.7 by axis.", "The remaining notes are on the crystal's structure and ground state.", "The gap in r²SCAN is typically 20 to 30% too narrow, by our tests."], "caution": "Some of these results are doubtful; see the notes after them.", "values": {"host_band_gap_eV": 3.43, "stable_charges": [0, -1], "further_charges_may_be_stable": true, "transition_levels": [{"charges": "0/-1", "above_valence_band_eV": 0.61, "below_conduction_band_eV": 2.81, "kind": "hole localised at the defect"}], "formation_energy_with_fermi_level_at_valence_band_top_eV": {"0": 2.06, "-1": 2.68}, "formation_energy_with_fermi_level_in_mid_gap_eV": 0.96, "growth_for_these_energies": {"favours_the_defect": "most", "chemical_potentials_from_elements_at_0_K_eV": {"Mg": -0.85, "Ga": -0.28}, "in_equilibrium_with": ["the phases into which the crystal would decompose, in its place", "N₂ gas at 1000 K and 1 bar", "solid GaN from the Materials Project", "solid Mg₃N₂ from the Materials Project"]}, "opposite_growth": {"chemical_potentials_from_elements_at_0_K_eV": {"Mg": -0.88, "Ga": -0.28}, "in_equilibrium_with": ["the phases into which the crystal would decompose, in its place", "elemental Ge", "N₂ gas at 1000 K and 1 bar", "solid GaN from the Materials Project", "solid MgGeN₂ from the Materials Project"], "adds_to_formation_energy_eV": 0.03}, "unpaired_electrons": {"0": 1, "-1": 0}}, "structure": {"cell": {"a": 4.574, "c": 8.815}, "sites": [["Mg", "2a", 0, 0, 0], ["Ga", "4d", 0, 0.5, 0.25], ["Ge", "2b", 0, 0, 0.5], ["N", "8i", 0.2319, 0.2319, 0.3742]], "relaxed_in": "r²SCAN", "starting_structure": "a calculated one from the Alexandria database"}, "ground_state": {"method": "r²SCAN", "program": "our DFT code", "energy_above_hull_meV_per_atom": 24, "magnetic_order": "none"}, "notes_on_the_results": {"notes": ["Aligned by the mean electrostatic potential, HSE06's valence-band top lies 0.57 eV below r²SCAN's, and its conduction-band bottom 0.24 eV above r²SCAN's, whose gap is 2.62 eV with the supercell's settings. Unless it is said below, a deep level stays put while those edges move, so its depth changes by that edge's shift.", "The formation energies and levels are from single points in our DFT code with r²SCAN, at the same k-point, on the structures that VASP relaxed: the perfect cell's and the defect's at charges of +1, 0 and −1, and also as the trapped hole distorts it. The elements' energies are our DFT code's too, as the chemical potentials are. The structures, the spins, the orbitals that decide which states count and the relaxation that follows a capture are VASP's. So are r²SCAN's own gap and band edges above.", "At the level (0/−1) the hole is localised on a single N (one with 1 Ga, 1 Ge and 2 Mg neighbours). Its energy is taken from the orbital that it empties, in the distorted cell with that orbital filled, since r²SCAN would spread it out, and moves with the valence-band top from r²SCAN to HSE06. In our tests holes that spread this far over their neighbours came out 0.2 to 0.3 eV too deep in a cell of the usual size. It isn't known whether the defect can turn positive, since no starting structure put a second hole into the first one's distortion.", "At a charge of −1, it has 4 N at 2.04 Å, where Ga had 4 N at 1.96 Å. At a charge of 0 the defect has the localised hole. 52% of its orbital is on one N, with 14% in all on two more N nearby. The first N's bond to Ge, of 1.84 Å, lengthens by 0.05 Å, its bond to Ga, of 1.91 Å, lengthens by 0.05 Å, and its 2 bonds to Mg, of 2.03 Å, lengthen by 0.08 Å.", "These energies put the crystal 24 meV per atom above its competing phases of other formulas, which is within the functional's error, so it is taken as level with them, which narrows the chemical potentials' range or fixes them.", "The following capture's numbers are only for information, and aren't settled, since the carrier is loosely trapped, and in GaN such a one's emission came out 0.8 eV too low. At a charge of 0 the defect can capture an electron from the conduction-band bottom, which frees 2.81 eV. The atoms then move, by 1.3 amu^½ Å in mass-weighted distance, and give 0.49 eV to phonons, so the emission peaks at 2.32 eV. Of that relaxation, 0.16 eV is the correction for the cell's size, mostly for the ions' polarisation beyond it. The motion and its forces are only those within the cell. By the forces that set off that motion, the phonons' mean energy is 62 meV, and so the Huang–Rhys factor is 8.0. That makes the band 0.41 eV wide at half its height in the cold, and 0.45 eV at 300 K. The two states' parabolas cross 2.7 eV up, which is the classical barrier to capture without light. Any error in HSE06's gap passes into these energies.", "With the Fermi level at the valence-band top, the formation energy is 3.75 eV at a charge of +1. By these runs that charge is never stable, and in a larger cell the defect may not keep it.", "N₂ is taken as no richer than at 1000 K and 1 bar, and all else is at 0 K. With the Fermi level less than 0.75 eV below the conduction-band bottom its energy is below zero, so it would form until it had pushed the Fermi level back.", "Only the nearest neighbours are listed, so longer bonds may be left out. HSE06 often makes so wide a gap too narrow, by a few tenths of an eV or, in the widest, by over 2 eV, so levels may lie further from one edge or both than is given, and one just inside the true gap may be missed. The edges' error also passes into the formation energies of charged states, and of those with a shallow or localised carrier."]}, "run_times": {"this_property": ["Our DFT code, r²SCAN single point, 6 runs: from 6 s (8 atoms, 5×5×5 k-mesh) to 81 s (80 atoms, 1 k-point, spin-polarised) on 4 vCPUs, summing to 4.3 min.", "Our DFT code, HSE06 single point with band energies (8 atoms, 5×5×5 k-mesh, bands at 1 k-point): 22 s on 16 vCPUs (AMD EPYC).", "Our DFT code, r²SCAN single point with band energies, 2 runs (8 atoms, 245 k-points): 7 s (bands at 4 k-points) and 14 s (bands at 20 k-points) on 4 vCPUs.", "Our DFT code, r²SCAN DFPT Γ-point phonons, permittivity and Born charges with their ground state (8 atoms, 147 k-points, further k-points of its own for the field's response): 18 s on 16 vCPUs (AMD EPYC).", "pydefect, finite-size charge corrections, 13 runs: 2 to 4 s each on 4 vCPUs (AMD EPYC), summing to 38 s.", "Its runs, timed or not, include those on the perfect crystal, and any on an element, but not those behind its hull of competing phases."]}}